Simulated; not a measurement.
{"formula": "Ta4FeSi3", "space_group": "I4/mcm", "property": "magnetic ground state among collinear orders", "method": {"name": "r²SCAN", "program": "dft", "known_error": "On metals of V to Ni other than oxides and halides in our tests, it told rightly whether a magnet has a net moment or is an antiferromagnet in 82 of 96, made strong magnets' net moments 14% too large on average, and gave moments to 13 of 22 that have no magnetic order. Its competing phases and elements may have used any of our builds. Put on one zero, their energies agreed within 0.13 meV per atom in nine of ten, but about one magnetic run in fifty ended in another state."}, "notes": ["The moments are spins alone, and a site's is that within a sphere whose radius is about 0.4 of its atom's shortest bond.", "The values with spin–orbit coupling rest on a further run, with no atom moved and the spins started along c. All the others leave it out.", "Moments that are too large can reverse the polarisation's sign, as they do in iron.", "r²SCAN puts the magnetic metals Cr, Fe and Co too low in energy beside many of their compounds, so one that has been made can seem unstable, most of all where that element is among its competing phases.", "In our tests r²SCAN made most magnetic metals' net moments too large, a few by over half. A weak moment can be several times too large, and even a large one may not be real."], "caution": "Some of these results are doubtful; see the notes after them.", "values": {"magnetic_order": "ferromagnetic", "kind_of_order_is_decided_in_this_method": true, "net_moment_μB_per_formula_unit": 2.49, "magnetisation_T": 0.24, "site_moments_μB": {"Fe": 2.63}, "spin_polarisation_at_fermi_level_percent": -24, "with_spin_orbit": {"sizes_of_spin_moments_μB": {"Fe": 2.63}, "net_spin_moment_μB_per_formula_unit": 2.49}, "without_it_on_the_same_k_points": {"sizes_of_spin_moments_μB": {"Fe": 2.63}, "net_spin_moment_μB_per_formula_unit": 2.47}, "list_of_orders": [{"order": "parallel spins", "energy_meV_per_magnetic_atom": 0}, {"order": "spins opposed in none of the Fe–Fe pairs at 2.44 Å and 1/4 at 6.99 Å", "energy_meV_per_magnetic_atom": 12.5}, {"order": "spins opposed in none of the Fe–Fe pairs at 2.44 Å and half at 6.99 Å", "energy_meV_per_magnetic_atom": 16.1}, {"order": "spins opposed in none of the Fe–Fe pairs at 2.44 Å and all at 6.99 Å", "energy_meV_per_magnetic_atom": 35}, {"order": "spins opposed in all of the Fe–Fe pairs at 2.44 Å and half at 6.99 Å", "energy_meV_per_magnetic_atom": 481}]}, "structure": {"cell": {"a": 9.891, "c": 4.882}, "sites": [["Ta", "16k", 0.0821, 0.2169, 0], ["Fe", "4b", 0, 0.5, 0.25], ["Si", "4a", 0, 0, 0.25], ["Si", "8h", 0.1535, 0.6535, 0]], "relaxed_in": "r²SCAN", "starting_structure": "a calculated one from the Alexandria database"}, "ground_state": {"method": "r²SCAN", "program": "dft", "energy_above_hull_meV_per_atom": 55}, "notes_on_the_results": {"notes": ["By their coarse meshes of k-points, the list's energies can be several meV off.", "The polarisation is averaged over about 0.1 eV, and is negative since it favours the minority spin.", "This is the lowest state found from nine collinear starts. The list's distances and energies, per Fe, are from rougher runs with fewer k-points, on the structure relaxed from parallel spins. With the two compared states relaxed and with the full k-points, the best other state of short period (spins opposed in none of the pairs at 2.44 Å and half at 6.99 Å) lies 16.0 meV per Fe higher. An order that turns over less often, as with two layers up and two down, or unevenly, as with one spin in four, lies closer to parallel spins, at +10.8 meV per Fe with the full k-points, but isn't counted as the best other state. The list leaves out further states, from +173 up."]}}